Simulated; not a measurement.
{"formula": "KHC5O4S2", "space_group": "P2_1/c", "property": "band gap", "method": {"name": "HSE06, without phonons or spin–orbit coupling, but for the values that name the coupling", "program": "dft", "known_error": "In our tests on 150 semiconductors to which it gave 1 to 4 eV, HSE06 missed the measured gap by 0.3 eV on average, and was up to about 1 eV too narrow in ionic ones."}, "notes": ["Coordinates of k are in the reciprocal axes of the conventional cell."], "structure": {"cell": {"a": 8.818, "b": 3.887, "c": 23.551, "beta": 109.1}, "sites": [["K", "4e", 0.0813, 0.0367, 0.1837], ["H", "4e", 0.4665, 0.7478, 0.7952], ["C", "4e", 0.2657, 0.5459, 0.8183], ["C", "4e", 0.3432, 0.0278, 0.6468], ["C", "4e", 0.3906, 0.1012, 0.372], ["C", "4e", 0.4473, 0.6089, 0.1137], ["C", "4e", 0.4942, 0.0804, 0.9739], ["O", "4e", 0.1236, 0.0341, 0.3113], ["O", "4e", 0.1994, 0.5474, 0.1285], ["O", "4e", 0.3074, 0.7413, 0.7827], ["O", "4e", 0.4041, 0.2262, 0.6931], ["S", "4e", 0.3091, 0.2027, 0.9217], ["S", "4e", 0.3377, 0.6848, 0.5472]], "relaxed_in": "r²SCAN+rVV10", "starting_structure": "a measured one from the Crystallography Open Database"}, "values": {"band_gap_eV": 1.65, "gap_type": "direct", "valence_top_at": "Γ", "conduction_bottom_at": "Γ", "least_direct_gap_eV": 1.65, "band_gap_with_spin_orbit_eV": 1.65}, "ground_state": {"method": "r²SCAN+rVV10", "program": "dft", "energy_above_hull_meV_per_atom": 195, "band_gap_eV": 0.99, "magnetic_order": "none"}, "notes_on_the_results": {"notes": ["The valence bands are as high at the zone-boundary point k = (0.5, 0, 0), to within 0.01 eV.", "Spin–orbit coupling doesn't change the gap in r²SCAN on this structure, and so is taken not to change HSE06's."]}, "run_times": {"this_property": ["HSE06 single point with band energies (52 atoms, 21 k-points, bands at 7 k-points): 44 s on 32 vCPUs (AMD EPYC).", "r²SCAN single point, 2 runs (52 atoms): 8 s (18 k-points) and 23 s (64 k-points) on 16 vCPUs (AMD EPYC).", "r²SCAN single point with band energies, 2 runs (52 atoms, 36 k-points): 20 s (bands at 23 k-points) and 36 s (bands at 62 k-points) on 16 vCPUs (AMD EPYC).", "r²SCAN+SOC single point with band energies (52 atoms, 20 k-points, with a search for the band edges over many further k-points): 34 s on 16 vCPUs (AMD EPYC).", "Together these used 56 vCPU-minutes.", "Of these, the runs added for a study of the band edges with spin–orbit coupling (methods run: r²SCAN, r²SCAN+SOC) used 32 vCPU-minutes.", "A calculation may also rest on runs that weren't added for it."]}}